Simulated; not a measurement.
{"what": "The least recoil energy that knocks Si(OH) off a surface, as in sputtering and in the ion step of plasma atomic layer etching", "surface": "amorphous SiO₂ with 2.1 OSiMe₃ and 2.1 OH per nm²", "kick": "It's given to the group Si(OH), led by its Si, along the outward normal. All its atoms get the same velocity, whereas a real collision usually hits one. Of a recoil of the Si alone, only 62% would be the motion of the group as a whole, so its threshold could be quite different.", "series": "Other records change the material, its ending, the modifier, its coverage, the kicked atoms or the angle.", "method": "Born–Oppenheimer molecular dynamics in plane-wave PAW DFT, with r²SCAN in VASP, a cutoff of 400 eV and no dipole correction. It has Γ alone, Gaussian smearing of 0.08 eV, whose free energy it follows, and the PAW files C, H, O and Si.", "search": "The kicked atoms are given one common velocity, and the rest start still, at 0 K. Velocity Verlet moves them on VASP's forces, with no thermostat and a time step that keeps each move under about 0.1 Å. As bonds stretch, the electrons are solved again from spin-polarised starts, and a lower state is taken. A trial near the threshold then goes back to about where that state became the lower. The energy that it still gains is added to the outward motion of the kicked atoms and their ligands. A trial ends once the leading atom has turned back, or has come clear, with whatever it carries, by 2.5 Å more than the covalent radii's sum and at least 4 Å, or by 0.8 Å less once it's over the whole slab and pulled by under 0.2 eV/Å. One that does neither in 1.6 ps or 700 steps, or that nears the slab's next image, counts as not leaving. One that is clear counts as leaving if it has energy to spare. That is its kinetic energy along the normal, less the binding that remains and the numerical drift of the total energy, of which a hot molecule, or one with atoms that weren't kicked, is charged only its rise's share. The binding comes from the slab and the fragment calculated apart, each neutral and as it stands. Kicks are tried until one that takes it off and one that doesn't lie within 6%. That assumes that a stronger kick never does less, which can fail where the atom runs into others or can take them with it.", "limits": "This is one site and one direction, and counts only the first flight. What leaves is taken to be neutral, and the electrons stay in their lowest state that was found. Their total spin is free to change, which a real flight may be too quick for, and would then cost more. There are no vibrations, which would spread the threshold, and no spin–orbit coupling, which would lower it for a heavy open-shell atom. It isn't the ion energy at which sputtering begins, since an ion passes on only part of its energy, and that has to be turned outwards.", "check_against_measurements": "Three thresholds in r²SCAN were checked against electron-beam damage. A threshold's largest part is the energy to free an atom, which was checked by 24 elements' cohesive energies, without zero-point or spin–orbit terms. In r²SCAN those are a mean of 0.36 eV (6%) off, and the differences between elements 0.51 eV (25%), of which 94% have the right sign. The three thresholds meet the marks that were set beforehand, and those differences miss theirs, of 20%. Neither check has a surface of this sort, so it's unchecked.", "slab": "C₉H₃₆O₆₀Si₃₂, over 145 Å². The slab was cut from a glass that the learned potential PET-MAD-S 1.6 quenched from the melt, and that r²SCAN+rVV10 relaxed to zero stress. Its lower part is held, and the cut bonds there are capped with H or OH. That potential chose which silanols to condense, and annealed the top, and r²SCAN+rVV10 then chose among several forms. SiMe₃ took the place of H in half of the silanols. This is one patch of 1.5 nm² of one glass, whose sites differ from each other and from other patches'. It has strained small rings, and hollows about 5 Å deep. Its lattice is r²SCAN+rVV10's, from our DFT code. Its free atoms were relaxed in r²SCAN in VASP, to a largest force of 0.04 eV/Å.", "threshold_in_r²SCAN": {"no_threshold": "The search was stopped unfinished, for want of computing time. A kick of 27.97 eV didn't take the Si off."}, "the_kicked_atoms": {"about": "In r²SCAN, before the kick. Bonds are judged by distance, up to 1.25 times the covalent radii's sum, but none is counted between a compound's cations, and only one for an H on a non-metal. Bader's charges scatter by about 0.1 e between like atoms.", "kicked_mass_Da": 45.1, "depth_of_the_Si_under_the_highest_atom_Å": 5.21, "bonds_to_the_rest_Å": {"Si–O": [1.6, 1.61, 1.65]}, "bonds_within_the_group_Å": {"Si–O": [1.63], "O–H": [0.97]}, "Bader_charges_e": {"the_kicked_Si": 3.22, "the_whole_group": 2.43, "mean_of_the_atoms_that_hold_it": {"O": -1.61}}, "the_slab's_gap_on_these_k_points_eV": 5.7}, "frozen_removal_energy": {"about": "The energy to take the kicked atoms far away with every atom frozen, theirs and the slab's, as single points on the r²SCAN structure. The slab and the free atoms are each neutral, and each the lowest that a few starting spins led to. The other methods start from r²SCAN's electronic states, and only rVV10 has long-range dispersion. Nothing relaxes, so it's more than a desorption energy.", "eV": {"r²SCAN": 15.77, "r²SCAN+rVV10": 16.04, "PBEsol": 15.85, "RPBE": 14.09, "HSE06": 15.63}, "the_methods": "agree that it costs energy", "spread_eV": 1.95, "spread_%_of_r²SCAN's": 12.4, "moments_in_r²SCAN_μB": {"free Si(OH)": 1, "the slab that is left": 3.0}}, "trials_in_r²SCAN": [{"kick_eV": 22.38, "outcome": "the Si turned back", "after_fs": 627, "steps_calculated": 472, "highest_rise_of_the_group's_centre_Å": 7.29, "gained_by_changes_of_spin_state_eV": 0.03, "drift_of_the_total_energy_%_of_the_kick": 2.7}, {"kick_eV": 27.97, "outcome": "the Si turned back", "after_fs": 725, "steps_calculated": 556, "highest_rise_of_the_group's_centre_Å": 6.9, "gained_by_changes_of_spin_state_eV": 0.06, "drift_of_the_total_energy_%_of_the_kick": -0.8}], "tests_of_the_method": {"The frozen removal energy in r²SCAN on a shifted 2×2 mesh": {"eV": 15.78, "difference_eV": 0.0, "difference_%": 0.0}}, "structure": {"about": "In Å, with atoms counted from 0.", "cell": [[12.048, 0.0, 0.0], [-0.184, 12.041, 0.0], [0.0, 0.0, 27.5]], "symbols": ["O", "Si", "Si", "Si", "O", "Si", "O", "O", "O", "O", "O", "O", "O", "O", "O", "O", "Si", "Si", "Si", "Si", "Si", "Si", "O", "Si", "O", "O", "O", "O", "O", "O", "O", "O", "O", "Si", "O", "O", "Si", "O", "O", "O", "Si", "O", "Si", "O", "Si", "Si", "Si", "Si", "O", "O", "O", "Si", "O", "O", "O", "O", "Si", "O", "O", "O", "O", "Si", "O", "O", "O", "O", "Si", "O", "Si", "O", "Si", "Si", "O", "Si", "Si", "O", "O", "O", "Si", "O", "H", "H", "O", "O", "H", "H", "H", "H", "O", "O", "H", "O", "H", "O", "H", "O", "Si", "C", "H", "H", "H", "C", "H", "H", "H", "C", "H", "H", "H", "O", "Si", "C", "H", "H", "H", "C", "H", "H", "H", "C", "H", "H", "H", "O", "Si", "C", "H", "H", "H", "C", "H", "H", "H", "C", "H", "H", "H"], "positions": [[8.161, 3.645, 3.092], [6.606, 3.958, 3.436], [6.571, 8.685, 3.449], [0.771, 0.764, 3.654], [7.192, 10.182, 3.744], [9.444, 3.98, 4.027], [5.076, 8.57, 4.086], [7.549, 7.546, 4.092], [5.941, 2.668, 4.148], [2.237, 0.405, 4.21], [6.488, 5.182, 4.481], [9.145, 0.083, 4.704], [11.695, 0.874, 4.784], [9.067, 5.368, 4.81], [3.884, 10.753, 4.875], [9.703, 2.679, 4.951], [7.654, 6.183, 4.968], [7.948, 10.878, 5.0], [10.2, 1.178, 5.301], [4.285, 9.267, 5.312], [3.005, 4.293, 5.33], [3.326, 0.06, 5.346], [8.806, 9.659, 5.647], [5.364, 2.515, 5.668], [4.468, 1.167, 5.663], [2.974, 5.887, 5.467], [2.968, 8.441, 5.835], [4.383, 3.751, 5.983], [1.806, 3.582, 6.162], [6.863, 11.426, 6.101], [7.329, 6.425, 6.535], [5.329, 9.28, 6.562], [2.308, 11.819, 6.685], [2.832, 7.022, 6.576], [6.534, 2.609, 6.806], [10.338, 1.096, 6.908], [9.202, 9.463, 7.211], [4.128, 7.025, 7.569], [10.677, 10.014, 7.491], [11.737, 3.251, 7.582], [1.306, 3.308, 7.683], [9.01, 7.953, 7.716], [7.097, 11.47, 7.705], [9.04, 3.155, 7.819], [4.963, 8.39, 7.91], [7.667, 7.07, 7.973], [10.458, 2.343, 7.952], [7.597, 2.425, 8.021], [1.396, 6.796, 7.3], [7.928, 0.845, 8.085], [8.172, 10.343, 8.1], [2.01, 0.283, 8.143], [1.971, 1.916, 8.229], [0.325, 11.809, 8.38], [6.407, 7.977, 8.496], [1.709, 4.577, 8.643], [11.401, 10.607, 8.808], [5.852, 11.258, 8.715], [3.968, 9.239, 8.856], [7.955, 6.023, 9.153], [2.766, 11.611, 9.263], [1.172, 6.119, 8.768], [7.075, 2.756, 9.524], [0.22, 9.361, 9.361], [10.735, 1.807, 9.445], [10.307, 11.247, 9.851], [3.362, 10.263, 9.955], [11.721, 6.121, 9.387], [5.955, 11.206, 10.362], [9.729, 7.042, 10.825], [10.294, 0.701, 10.534], [8.304, 6.256, 10.742], [2.268, 9.508, 10.889], [7.331, 1.849, 10.869], [1.142, 8.479, 10.366], [4.566, 10.651, 10.947], [6.239, 0.666, 10.917], [8.762, 1.087, 10.923], [11.256, 6.546, 10.914], [0.111, 7.829, 11.424], [5.891, 4.253, 2.189], [6.495, 8.504, 2.0], [0.771, 2.226, 2.933], [0.269, 11.59, 2.618], [10.634, 4.226, 3.212], [2.94, 4.14, 3.884], [1.397, 2.37, 2.221], [11.44, 11.547, 2.236], [1.944, 7.193, 9.733], [7.14, 10.203, 10.846], [7.972, 10.212, 10.352], [7.147, 7.112, 11.484], [6.997, 8.045, 11.272], [8.572, 4.865, 11.476], [7.928, 4.2, 11.769], [11.531, 5.334, 11.911], [11.861, 4.924, 13.481], [10.252, 4.533, 14.323], [9.594, 5.409, 14.312], [9.726, 3.726, 13.807], [10.402, 4.236, 15.366], [0.949, 3.457, 13.39], [0.497, 2.656, 12.798], [1.891, 3.732, 12.905], [1.186, 3.06, 14.382], [0.66, 6.353, 14.326], [0.023, 7.243, 14.346], [0.91, 6.096, 15.361], [1.589, 6.627, 13.816], [11.191, 0.742, 11.861], [11.102, 11.896, 13.278], [0.847, 11.552, 13.61], [0.961, 11.005, 14.553], [1.299, 10.943, 12.823], [1.61, 0.436, 13.692], [10.526, 0.854, 14.651], [10.505, 0.264, 15.574], [11.077, 1.775, 14.855], [9.494, 1.128, 14.411], [10.132, 10.321, 13.073], [10.539, 9.671, 12.293], [10.142, 9.751, 14.009], [9.082, 10.522, 12.832], [7.06, 2.794, 12.153], [5.643, 3.378, 12.88], [6.197, 4.641, 14.12], [6.657, 5.506, 13.634], [5.338, 5.007, 14.693], [6.917, 4.222, 14.83], [4.629, 4.153, 11.528], [5.223, 4.882, 10.966], [4.252, 3.41, 10.818], [3.766, 4.692, 11.932], [4.768, 1.953, 13.686], [3.874, 2.307, 14.211], [4.45, 1.208, 12.951], [5.407, 1.451, 14.42]], "held_atoms": [0, 1, 2, 3, 4, 5, 6, 7, 8, 9, 10, 11, 12, 13, 14, 15, 16, 17, 18, 19, 21, 22, 26, 29, 31, 32, 80, 81, 82, 83, 84, 85, 86, 87], "kicked_atoms": [68, 89, 90], "direction_of_the_kick": [0, 0, 1], "moves_of_over_0.2_Å_by_the_end_of_the_trial_at_27.97_eV": {"O 25": [-0.21, -0.06, -0.37], "O 28": [0.1, 0.1, 0.26], "Si 33": [0.21, -0.14, -0.34], "O 34": [-0.01, 0.31, 0.08], "O 37": [0.44, -0.25, -0.72], "O 38": [-0.03, -0.17, 0.31], "O 39": [0.1, -0.25, 0.1], "Si 40": [0.13, -0.08, 0.2], "O 41": [-0.19, 0.04, 0.25], "Si 42": [-0.47, -0.36, 0.05], "O 43": [-0.08, -0.48, 0.38], "Si 44": [0.07, -0.28, -0.27], "Si 46": [0.03, -0.22, 0.1], "Si 47": [-0.17, -0.27, 0.19], "O 48": [0.36, -0.29, -0.1], "O 49": [-0.82, -0.26, 0.18], "O 52": [0.2, -0.07, 0.03], "O 54": [-0.18, -0.37, 0.04], "O 55": [0.13, -0.15, 0.27], "Si 56": [0.32, -0.2, 0.14], "O 57": [-0.54, -0.53, 0.06], "O 58": [-0.17, -0.41, -0.57], "O 59": [-0.03, -0.28, 0.02], "Si 61": [0.47, -0.08, -0.05], "O 62": [-0.35, -0.1, 0.12], "O 63": [0.61, 0.02, 0.02], "O 64": [0.18, -0.24, 0.07], "O 65": [0.51, -0.15, 0.32], "Si 66": [0.43, -0.06, -0.77], "O 67": [0.42, 0.05, -0.17], "Si 68": [-2.79, 1.43, 6.71], "O 69": [0.4, -1.41, -0.03], "Si 70": [-0.06, -0.19, 0.09], "Si 71": [0.28, -0.91, -0.17], "O 72": [0.83, -0.26, -0.4], "Si 73": [0.34, 0.27, -0.02], "Si 74": [0.64, -0.16, -0.03], "O 75": [-1.19, 3.33, 5.44], "O 76": [-4.21, -0.81, 6.7], "O 77": [-0.2, -0.27, -0.45], "Si 78": [0.48, -0.39, -0.18], "O 79": [0.5, -0.32, -0.28], "O 88": [0.58, -0.21, -0.07], "O 89": [-2.7, 1.65, 6.95], "H 90": [-2.78, 1.46, 6.87], "O 91": [0.54, -1.07, 0.29], "H 92": [-0.05, -1.47, 0.17], "O 93": [0.18, -1.26, -0.71], "H 94": [1.77, -0.88, -1.11], "O 95": [0.94, -0.11, -0.06], "Si 96": [1.25, 1.0, -0.3], "C 97": [1.64, 2.6, -0.32], "H 98": [2.59, 2.75, -0.52], "H 99": [1.09, 3.29, 0.02], "H 100": [1.64, 2.76, -0.28], "C 101": [0.42, 1.16, 1.07], "H 102": [0.08, 1.31, 2.02], "H 103": [0.36, 0.24, 1.42], "H 104": [0.47, 2.17, 0.94], "C 105": [2.12, 0.46, -1.24], "H 106": [2.74, 0.47, -0.64], "H 107": [2.58, 0.04, -1.78], "H 108": [1.68, 0.48, -1.67], "O 109": [-0.73, 0.21, 0.3], "Si 110": [0.09, 0.98, 0.34], "C 111": [0.14, 1.56, -0.36], "H 112": [0.58, 1.66, -0.46], "H 113": [0.05, 1.84, -0.56], "H 114": [-0.25, 1.71, -0.36], "C 115": [0.03, 1.6, -0.5], "H 116": [-1.03, 2.04, -1.5], "H 117": [-0.31, 1.12, 0.27], "H 118": [1.32, 1.99, -1.1], "C 119": [0.56, 1.02, 1.6], "H 120": [-0.7, 1.16, 1.91], "H 121": [1.41, 0.91, 0.71], "H 122": [1.41, 1.04, 2.89], "O 123": [0.06, -0.72, 0.22], "Si 124": [0.46, -2.1, 0.71], "C 125": [0.56, -2.57, 0.97], "H 126": [-0.04, -2.37, 1.18], "H 127": [0.74, -3.08, 1.26], "H 128": [0.88, -2.37, 0.52], "C 129": [-0.35, -2.61, 1.35], "H 130": [-0.98, -2.49, 1.2], "H 131": [-0.45, -2.69, 1.51], "H 132": [-0.19, -2.94, 1.77], "C 133": [1.57, -2.55, -0.28], "H 134": [1.57, -3.35, -0.41], "H 135": [2.15, -2.01, -0.58], "H 136": [1.81, -2.31, -0.4]}}, "run_times": ["r²SCAN relaxation in VASP (137 atoms): 1,265 s on 32 vCPUs (AMD EPYC).", "single point in VASP (r²SCAN), 4 runs (134 to 137 atoms): 62 to 726 s each on 32 vCPUs (AMD EPYC, Intel Xeon).", "single points of a free atom or molecule in VASP, in several spin states (r²SCAN) (3 atoms): 39 s on 16 vCPUs (AMD EPYC).", "a leg of a r²SCAN trajectory in VASP, 30 runs (137 atoms): 1,470 to 4,850 s each on 32 vCPUs (AMD EPYC, Intel Xeon).", "single points in VASP (r²SCAN, r²SCAN+rVV10, PBEsol, RPBE), 2 runs (134 to 137 atoms): 151 to 298 s each on 32 vCPUs (AMD EPYC).", "single points of a free atom or molecule in VASP, in several spin states (r²SCAN, r²SCAN+rVV10, PBEsol, RPBE) (3 atoms): 59 s on 16 vCPUs (AMD EPYC).", "r²SCAN single point in VASP, with Bader's charges by critic2 (137 atoms): 113 s on 32 vCPUs (AMD EPYC).", "single points in VASP (r²SCAN, HSE06), 2 runs (134 to 137 atoms): 504 to 885 s each on 32 vCPUs (AMD EPYC).", "single points of a free atom or molecule in VASP, in several spin states (r²SCAN, HSE06) (3 atoms): 53 s on 16 vCPUs (AMD EPYC)."]}